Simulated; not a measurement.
{"formula": "Na2InVF8", "space_group": "Cmmm", "property": "magnetocrystalline anisotropy and orbital moments", "method": {"name": "r²SCAN with spin–orbit coupling, in the projected form, by second variation", "program": "dft", "known_error": "Our tests hardly cover such a crystal, and so don't give its error. r²SCAN has no unique form for spins that can tilt. On 60 random magnets with small cells, in the DFT code but with older PAW data and coarser k-meshes, the spin–orbit part in its multicollinear form, which we trust less, differed from the projected form's by a median of 21%, and had the other sign for 6. In the projected form, second variation came within 10% of self-consistent runs for 56 of the 58 of those that had both."}, "notes": ["These values belong to the calculated collinear order, which may well not be the real one, and another order would have others.", "The anisotropy is for 0 K, and includes the dipolar energy. We haven't tested the orbital moments against measurements.", "The remaining notes are on the crystal's structure and ground state.", "In our tests on five chlorides and bromides, the gap in r²SCAN with a U was up to 1.5 eV too narrow. We have tested no fluoride, whose gap may be several eV too narrow.", "r²SCAN+U can choose the wrong magnetic order, or give one to a crystal that really has none."], "caution": "Some of these results are doubtful; see the notes after them.", "values": {"anisotropy_constant_MJ_per_m3": 0.053, "anisotropy_energy_meV_per_magnetic_atom": 0.054, "easy_axis": "a", "hard_axis": "b", "direction_is_clear_of_the_known_error": null, "spin_magnetisation_T": 0.14, "orbital_moments_μB": {"spins along a": {"V": -0.045}, "spins along c": {"V": -0.031}}}, "structure": {"cell": {"a": 6.945, "b": 7.16, "c": 6.524}, "sites": [["Na", "4k", 0, 0, 0.2575], ["In", "2b", 0.5, 0, 0], ["V", "2c", 0.5, 0, 0.5], ["F", "4g", 0.2104, 0, 0], ["F", "4h", 0.2292, 0, 0.5], ["F", "8n", 0, 0.3214, 0.2642]], "relaxed_in": "r²SCAN+U (U = 1 eV on V)", "starting_structure": "a calculated one from the Alexandria database"}, "ground_state": {"method": "r²SCAN+U", "program": "dft", "energy_above_hull_meV_per_atom": 20, "magnetic_order": "ferromagnetic", "kind_of_order_is_decided_in_this_method": false}, "notes_on_the_results": {"notes": ["These values may be far off, even in sign, since it is an insulator whose V has 2 of one spin's d orbitals, and none of the other's, over 80% full.", "Spin–orbit coupling is added to the collinear state by second variation. In r²SCAN the spin moments within atomic spheres are V 1.49 μB. This calculation leaves out the U, so its moments and gap differ from the ground state's. Without spin–orbit coupling, and on a rough k-mesh, the gap is about 1.1 eV.", "The easiest direction comes out as a. Spins along c cost 0.054 meV per magnetic atom more, and along b, the hardest, 0.153. The barrier between the first two is K = 0.053 MJ/m³. In our tests on insulators semilocal functionals have missed by as much as this K, so which direction is easiest is in some doubt.", "In meV per magnetic atom, the energy along c less that along a is made of +0.051 from spin–orbit coupling in second variation and +0.002 from the dipolar fields between the atoms (without a sample's shape). Half the change in each element's spin–orbit energy is Na +0.000, In +0.002, V +0.036, F +0.013. That splits what two elements cause together equally between them, and would add up to the first part if second order were exact.", "Orbital moments are means over a site's atoms, projected on orthogonalised (Löwdin) atomic orbitals, in second variation, and positive where parallel to the atom's spin.", "The anisotropy field 2|K|/M would be 0.93 T and the hardness 1.80, but no field, magnetic hardness or energy product is given as a value where μ₀M is under 0.2 T.", "The dipolar part is summed over the spin density of the run without spin–orbit coupling. It leaves out each atom's field on itself, taking an atom to be all the points that lie nearest to it. With touching spheres as the atoms, it would be −0.001 meV per magnetic atom, in place of +0.002.", "In its projected form, r²SCAN sees the spin density only along the direction that is being tested, so a tilt of the spins away from that direction has no exchange field.", "The finest k-mesh has 512 points, with a smearing of 0.05 eV. The directions are compared by their free energies at that smearing. The PAW data and the cutoff, of 627 eV, are the defaults of the DFT code.", "The remaining notes are on the crystal's structure and ground state.", "The magnetic order is undecided, since the lowest states are too close to rank with confidence."]}, "run_times": {"this_property": ["r²SCAN single point (12 atoms, 64 k-points, spin-polarised): 8 s on 4 vCPUs (Intel Xeon).", "NumPy and SciPy, dipolar sum over the spin density: 8 s on 4 vCPUs (Intel Xeon).", "r²SCAN single point with force-theorem magnetic anisotropy, continued from the converged state, 2 runs (12 atoms, 64 k-points, spin-polarised): 36 s and 84 s (512-point k-mesh for the non-self-consistent bands) on 4 vCPUs (Intel Xeon).", "Together these used 9.1 vCPU-minutes."]}}